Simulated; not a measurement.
{"formula": "BaCaF", "space_group": "P4/nmm", "property": "magnetic ground state among collinear orders", "method": {"name": "r²SCAN+rVV10", "program": "dft", "known_error": "On oxides and halides that come out as metals without a U in our tests, it told rightly whether a magnet has a net moment or is an antiferromagnet in 25 of 44, and gave moments to 32 of 38 that have no magnetic order. Its competing phases and elements may have used any of our builds. Put on one zero, their energies agreed within 0.13 meV per atom in nine of ten, but about one magnetic run in fifty ended in another state."}, "notes": ["The moments are spins alone, and a site's is that within a sphere whose radius is about 0.4 of its atom's shortest bond.", "Without a U, r²SCAN+rVV10 can turn an insulating oxide or halide with moments into a metal.", "r²SCAN+rVV10 can give a metal moments that are too large, or that the real one lacks, and can choose the wrong order."], "caution": "Some of these results are doubtful; see the notes after them.", "values": {"magnetic_order": "antiferromagnetic", "kind_of_order_is_decided_in_this_method": true, "net_moment_μB_per_formula_unit": 0.0, "site_moments_μB": {"Ba": [0.06, -0.06]}, "list_of_orders": [{"order": "the ground state's order (spins opposed in none of the Ba–Ba pairs at 3.96 Å, all at 4.60 Å and none at 9.74 Å)", "energy_meV_per_magnetic_atom": -76}, {"order": "spins opposed in none of the Ba–Ba pairs at 3.96 Å, all at 4.60 Å and all at 9.74 Å", "energy_meV_per_magnetic_atom": -74}, {"order": "spins opposed in half of the Ba–Ba pairs at 3.96 Å, half at 4.60 Å and half at 9.74 Å", "energy_meV_per_magnetic_atom": -10.5}, {"order": "parallel spins (0.2 μB on Ba)", "energy_meV_per_magnetic_atom": 0}]}, "structure": {"origin_choice": 2, "cell": {"a": 3.943, "c": 13.251}, "sites": [["Ba", "2c", 0.25, 0.25, 0.3574], ["Ca", "2c", 0.25, 0.25, 0.9049], ["F", "2a", 0.75, 0.25, 0]], "relaxed_in": "r²SCAN+rVV10", "starting_structure": "a calculated one from the Alexandria database"}, "ground_state": {"method": "r²SCAN+rVV10", "program": "dft", "energy_above_hull_meV_per_atom": 55}, "notes_on_the_results": {"notes": ["By their coarse meshes of k-points, the list's energies can be several meV off.", "Spins are parallel out to 3.94 Å, and opposed in all of the Ba–Ba pairs at 4.70 Å and in none at 5.58 Å. The spins form (001) layers 3.8 to 9.5 Å apart, two up and two down.", "This is the lowest state found from seven collinear starts. The list's distances and energies, per Ba, are from rougher runs with fewer k-points, on the structure relaxed from parallel spins. With the two compared states relaxed and with the full k-points, this state lies 82 meV per Ba below parallel spins. Most of the moment lies outside the spheres of the atoms that count as magnetic, so these energies aren't couplings between those atoms' spins. The list leaves out further states, from +5.0 up."]}}